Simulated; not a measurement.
{"formula": "Sr2BiV3O11", "space_group": "P-1", "property": "point defect", "of": {"defect": "Bi on Sr's site", "site": ["Sr", "2i", 0.147, 0.2543, 0.4761]}, "method": {"name": "r²SCAN supercell at one k-point, searched from several starting structures in PBEsol, corrected for its size, and set against HSE06's band edges", "program": "VASP 6.6.1, with our DFT code for the band edges and the permittivity, and pydefect 0.10.1 for the correction"}, "notes": ["Each charge's spin was chosen at a k-point that splits degenerate levels, and in PBEsol unless another came close there, so a higher one may be the true one. Only the nearest neighbours are listed, so longer bonds may be left out. In such a compound of Bi and V, HSE06's gap may be too wide as well as too narrow, and the levels' depths err with it. The edges' error also passes into the formation energies of charged states, and of those with a shallow or localised carrier."], "caution": "Some of these results are doubtful; see the notes after them.", "structure": {"cell": {"a": 6.984, "b": 7.009, "c": 10.225, "alpha": 98.87, "beta": 95.76, "gamma": 92.54}, "sites": [["Sr", "2i", 0.147, 0.2543, 0.4761], ["Sr", "2i", 0.1583, 0.6079, 0.8646], ["Bi", "2i", 0.3468, 0.076, 0.1406], ["V", "2i", 0.1392, 0.1114, 0.8351], ["V", "2i", 0.3423, 0.7634, 0.5391], ["V", "2i", 0.3683, 0.5769, 0.237], ["O", "2i", 0.0451, 0.0578, 0.2327], ["O", "2i", 0.084, 0.2584, 0.9726], ["O", "2i", 0.1634, 0.4655, 0.2633], ["O", "2i", 0.1861, 0.9139, 0.489], ["O", "2i", 0.2002, 0.2576, 0.7301], ["O", "2i", 0.1998, 0.6041, 0.5986], ["O", "2i", 0.3276, 0.7493, 0.1375], ["O", "2i", 0.3285, 0.9719, 0.8927], ["O", "2i", 0.4686, 0.1264, 0.3506], ["O", "2i", 0.4734, 0.6596, 0.4055], ["O", "2i", 0.4926, 0.4026, 0.1561]], "relaxed_in": "r²SCAN", "starting_structure": "a calculated one from the Materials Project"}, "values": {"host_band_gap_eV": 4.05, "stable_charges": null, "transition_levels": [{"charges": "+3/+2", "above_valence_band_eV": null, "below_conduction_band_eV": null}], "formation_energy_with_fermi_level_at_valence_band_top_eV": {"+3": -4.06, "+2": null}, "formation_energy_with_fermi_level_in_mid_gap_eV": null, "growth_for_these_energies": {"favours_the_defect": "most", "chemical_potentials_from_elements_at_0_K_eV": {"Bi": 0.0, "Sr": -5.19}, "in_equilibrium_with": ["elemental Bi", "solid BiVO₄ from the Materials Project", "solid V₅O₉"]}, "opposite_growth": {"chemical_potentials_from_elements_at_0_K_eV": {"Bi": -1.86, "Sr": -6.37}, "in_equilibrium_with": ["O₂ gas at 1000 K and 1 bar", "solid Sr₂V₂O₇ from the Materials Project"], "adds_to_formation_energy_eV": 0.68}}, "ground_state": {"method": "r²SCAN", "program": "our DFT code", "energy_above_hull_meV_per_atom": 0, "magnetic_order": "none"}, "notes_on_the_results": {"notes": ["Charges from +3 to −1 were calculated, in a supercell of 68 atoms whose images lie 9.7 Å apart. There, at one mean-value k-point, away from Γ, VASP relaxed 20 defect structures with PBEsol, and then, with r²SCAN, the best at each charge that the defect held. A relaxation stops, often at its first step in the second functional, once it is predicted to gain under 4 meV more in the first or 8 meV in the second, and that gain is counted. One that runs out of steps may have up to 50 meV left. The size correction (after Kumagai and Oba) uses a static permittivity of 12.8 to 20.0 by axis. Of two sites it is on the one that is lowest at a charge of +3, by 0.03 eV in PBEsol. Its other charges were started only there, and on another site its levels may differ.", "Aligned by the mean electrostatic potential, HSE06's valence-band top lies 0.52 eV below r²SCAN's, and its conduction-band bottom 0.50 eV above r²SCAN's, whose gap is 3.03 eV with the supercell's settings. These values leave out spin–orbit coupling, which narrows the ground state's gap by 0.09 eV. Unless it is said below, a deep level stays put while those edges move, so its depth changes by that edge's shift.", "The level (+3/+2) isn't settled: at a charge of +2, the search for a trapped electron found only one that has at most a quarter of its orbital on any one atom, and whose depth this method can't give. Such a carrier can still be a small polaron that one atom shares with its neighbours. By r²SCAN or r²SCAN+rVV10, with the self-interaction taken out, most that we examined had over two thirds of their orbital on seven atoms. Whatever that state's energy, the charges +3 and +1 cross 0.77 eV above the valence-band top and 3.28 eV below the conduction-band bottom. At a charge of 0 and −1 the electron has a wide orbital made of the band's own states, so that electron's energy is counted from the conduction-band bottom, and moves with it from r²SCAN to HSE06.", "At a charge of +3, it has 7 O at 2.17 to 2.92 Å, where Sr had 9 O at 2.44 to 2.82 Å (of which 2 O are now 3.17 to 3.32 Å away), and lies 0.4 Å off the site. At a charge of +1, it has 8 O at 2.17 to 2.89 Å, where Sr had 9 O at 2.44 to 2.82 Å (of which 1 O is now 3.15 Å away). At a charge of 0, with one unpaired electron and 54% of the atoms' spin on two V, it has 8 O at 2.19 to 2.87 Å, where Sr had 9 O at 2.44 to 2.82 Å (of which 1 O is now 3.17 Å away), and lies 0.3 Å off the site. At a charge of −1, with two unpaired electrons and 75% of the atoms' spin on two V, it has 8 O at 2.15 to 2.90 Å, where Sr had 9 O at 2.44 to 2.82 Å (of which 1 O is now 3.21 Å away), and lies 0.3 Å off the site.", "The following capture's numbers are only for information, and aren't settled, since the energy of one of its two charges isn't. At a charge of 0 the defect can capture a hole from the valence-band top, which frees 3.70 eV. The atoms then move, by 1.5 amu^½ Å in mass-weighted distance, and give 0.47 eV to phonons, so the emission peaks at 3.23 eV. Of that relaxation, 0.28 eV is the correction for the cell's size, mostly for the ions' polarisation beyond it. The motion and its forces are only those within the cell. By the forces that set off that motion, the phonons' mean energy is 81 meV, and so the Huang–Rhys factor is 5.8. That makes the band 0.46 eV wide at half its height in the cold, and 0.48 eV at 300 K. The two states' parabolas cross 5.5 eV up, which is the classical barrier to capture without light. Any error in HSE06's gap passes into these energies.", "These further numbers aren't settled. A state at a charge of +2 isn't counted, since a carrier might trap itself more deeply. If it is counted, then by r²SCAN's own states, at +3, +2, +1, 0 and −1, the metastable (+3/+2) lies 1.50 eV above the valence-band top. A carrier in a wide orbital is counted from its band edge there, and moves with it from r²SCAN to HSE06. The energy of a hole in a wide orbital depends on the cell. At its one k-point, the perfect crystal's highest filled level lies 0.04 eV below the valence-band top. At a charge of +2 the search for a trapped electron found one that is bound by 2.79 eV, but only 20% of it lies on its leading atom. The distortion that traps the electron costs 1.12 eV, so that its light would peak at 0.13 eV.", "At a charge of −1, but for the move of the conduction-band bottom to HSE06's, electrons are bound hardly more deeply than in the perfect crystal, if at all, and may lie on the host. So that charge isn't counted. Whether a charge more negative than +2 is stable isn't known, since that turns on an energy that this method can't give.", "These numbers aren't settled, and are only for information. The charges that came out stable are +3, +1, 0 and −1. With the Fermi level at the valence-band top, the formation energy came out at −0.27 eV or less at a charge of +2, −2.53 eV at +1, 1.17 eV at 0 and 4.90 eV at −1. A bound isn't a run's energy, but that of the next charge with a weakly bound carrier added. Counted from the valence-band top, the runs put the level (+3/+1) at 0.77 eV, the level (+1/0) at 3.70 eV and the level (0/−1) at 3.73 eV. In mid-gap the formation energy came out at −0.51 eV.", "O₂ is taken as no richer than at 1000 K and 1 bar, and all else is at 0 K. With the Fermi level less than 1.35 eV above the valence-band top its energy is below zero, so it would form until it had pushed the Fermi level back.", "The remaining notes are on the crystal's structure and ground state.", "Without spin–orbit coupling, a wide gap in r²SCAN of an oxide of Bi is typically within about 10% of the measured edge of absorption."], "on_the_method": {"known_error": "This sort of defect wasn't checked systematically, but donors' levels deeper than 0.1 eV were 0.4 eV from measured ones on average, and anion vacancies' 0.6 eV; formation energies were 0.5 eV off for Schottky and Frenkel pairs, nearly all in halides, and a like calculation of neutral oxygen vacancies was 0.8 eV off."}}, "run_times": {"this_property": ["Our DFT code, r²SCAN single point (34 atoms, 24 k-points): 10 s on 16 vCPUs (AMD EPYC).", "Our DFT code, HSE06 single point with band energies (34 atoms, 12 k-points, bands at 2 k-points): 3.6 min on 16 vCPUs (AMD EPYC).", "Our DFT code, r²SCAN single point with band energies (34 atoms, 40 k-points, bands at 4 k-points): 15 s on 16 vCPUs (AMD EPYC).", "Our DFT code, r²SCAN DFPT Γ-point phonons, permittivity and Born charges with their ground state (34 atoms, 24 k-points, further k-points of its own for the field's response): 2.3 min on 16 vCPUs (Intel Xeon).", "pydefect, finite-size charge corrections, 32 runs: 2 to 4 s each on 4 vCPUs (AMD EPYC), summing to 80 s.", "Its runs, timed or not, include those on the perfect crystal, and any on an element, but not those behind its hull of competing phases."]}}